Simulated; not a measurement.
{"material": "amorphous SiO₂/largely crystalline HfO₂ with an oxide layer of 50% Li and 50% Ta", "family": "dipole layers between amorphous silica and largely crystalline hafnia", "design": {"dopant": "Li", "codopant": "Ta", "share": 50}, "added_cations_1e14_per_cm2": {"Li": 3.63, "Ta": 3.63}, "method": "Learned potentials made this structure. NEP89 quenched the two films, and PET-MAD relaxed them, and then, with every mass set to 25 u, melted the middle of the stack at 5000 K, held it at 3200 K for 4.5 ps, cooled it to 1400 K in 9 ps and then to 100 K, and relaxed it. r²SCAN at 500 eV (PAW, Γ point, dipole correction) then relaxed it for up to 12 steps, towards 0.12 eV/Å. Atoms tagged 0 stayed where the potentials put them, and those tagged 2 moved as one body. The undoped stacks' and crystalline oxides' values were calculated beforehand in the DFT code, with the same PAW files. A threshold shift is the vacuum step of a blank, which is the same stack with a layer of HfO₂, less this stack's.", "check_against_measurements": "This method missed its check: for six elements, differences between mean shifts were 0.32 V off, where 0.25 was allowed and predicting no change gives 0.44. That supports a large change's direction, and not its size. The other quantities are unchecked. No measured shift was compared for Li.", "limits": "There is no silicon channel, gate metal or fixed charge, and the layer was put at the interface by hand. The potentials have no explicit long-range electrostatics. PET-MAD's energies favour large dipoles more than r²SCAN's do, so it probably exaggerates differences between layers. The slab's free faces can set its gap. The melt's height is fixed by an assumed volume for each oxide, which the added thickness mostly repeats.", "note": "This is one small glass. Its step scatters from glass to glass by 0.6 to 1.2 V, depending on the layer, so only the mean of many is a prediction. A state's shares are as the DFT code divides it among the atoms, and another division would give other shares.", "zero_of_the_shifts": "The blank only adds HfO₂ to HfO₂, which should shift nothing, yet its vacuum step lies 0.26 ± 0.05 V from that of the stack with no layer, for an unknown cause. So the zero of these shifts is unsure by about that much, and those from the blank were mostly more negative than the measured ones.", "threshold_shift_of_all_cells_V": {"mean": -0.584, "standard_error": 0.069, "cells": 128, "mean_from_the_stack_with_no_layer": -0.319}, "r2SCAN": {"vacuum_step_hafnia_less_silica_eV": -0.528, "slab_gap_eV": 4.196, "highest_filled_state_shares": {"Si": 0.0, "O": 0.95, "Hf": 0.05, "Li": 0.0, "Ta": 0.0}, "lowest_empty_state_shares": {"Si": 0.01, "O": 0.38, "Hf": 0.1, "Li": 0.01, "Ta": 0.51}, "threshold_shift_V": -1.267, "largest_force_left_eV_per_angstrom": 0.472, "dopants": {"Li": {"effective_coordination_number": 2.96, "oxygen_bond_angstrom": 1.936, "share_of_its_oxygens_on_Si": 0.58, "share_of_its_oxygens_on_Hf": 0.42}, "Ta": {"effective_coordination_number": 4.43, "oxygen_bond_angstrom": 1.899, "share_of_its_oxygens_on_Si": 0.18, "share_of_its_oxygens_on_Hf": 0.71}}, "Si_O_Si_bridges": 43, "oxygens_on_one_Si": 10, "O_O_bonds": 0}, "structure_from_the_learned_potentials": {"cell_angstrom": [10.5, 10.5, 29.0], "elements": "Si O O Si O O Si O O O O O O O O O O O Si Si O Si O O O O Si Si O O Si O O Si Si O Si O Si Si O O O O Si Si O O O O O O O Si Si O O O Si Si Si O O Si O O O Si O O O Si O O O O Hf O O O O Hf O O O O Hf O O O O O O Hf O Hf O O Hf O O O O Hf Hf Hf Hf Hf O Hf Hf Hf Hf O Hf Hf Hf O Hf O O O O Hf O Hf O O O O O O O O O O Hf O O Hf O Hf O O O Li O Ta O O Li Ta O O O Li O Li Ta O O O Ta O", "tags": "00100110100011011001000010011011101100100111100001101101110010010111010111121121111211222212122221221222112121112122112211122111221212221122211211111111111111111111", "positions_angstrom": [[9.808, 4.388, 6.238], [6.827, 3.411, 8.032], [10.204, 6.826, 12.237], [0.954, 9.727, 6.686], [6.502, 7.398, 5.69], [4.788, 6.718, 10.185], [2.982, 4.471, 9.352], [2.878, 5.903, 8.594], [8.59, 7.623, 10.034], [0.759, 0.532, 5.7], [5.803, 4.938, 6.242], [9.678, 7.114, 7.694], [4.828, 5.827, 12.721], [3.97, 0.995, 12.017], [9.866, 4.404, 7.853], [3.137, 8.437, 9.377], [9.779, 1.332, 12.176], [4.779, 7.23, 7.527], [6.358, 0.833, 6.674], [8.894, 0.172, 11.458], [8.28, 4.0, 5.844], [10.03, 7.358, 6.131], [0.396, 3.266, 5.746], [7.738, 0.859, 7.573], [6.152, 4.291, 10.574], [0.888, 8.255, 6.005], [6.811, 3.658, 6.436], [9.849, 7.883, 11.048], [2.768, 7.321, 11.791], [4.859, 0.7, 7.39], [0.034, 4.122, 9.252], [0.697, 8.063, 10.186], [8.191, 0.798, 14.611], [3.263, 0.778, 7.824], [5.795, 3.288, 9.355], [3.096, 4.818, 10.943], [3.914, 7.117, 8.87], [10.159, 9.804, 7.708], [7.14, 1.275, 13.476], [6.037, 6.415, 6.885], [4.265, 3.652, 8.851], [9.281, 6.164, 15.43], [6.116, 1.824, 9.86], [1.583, 3.732, 9.079], [3.95, 6.106, 11.446], [0.844, 1.93, 6.551], [7.196, 6.24, 8.044], [6.655, 10.052, 5.693], [10.175, 5.834, 5.564], [1.638, 2.03, 11.312], [10.295, 5.381, 10.227], [2.39, 1.992, 7.114], [2.051, 9.925, 11.289], [2.75, 0.883, 11.006], [7.415, 8.677, 6.087], [9.498, 9.246, 11.865], [9.86, 2.911, 10.153], [3.165, 0.934, 9.436], [9.21, 0.554, 8.22], [8.287, 7.394, 8.462], [0.154, 2.55, 11.571], [6.299, 2.237, 5.829], [8.869, 8.301, 5.443], [2.173, 8.459, 10.672], [10.222, 1.77, 7.75], [8.295, 5.225, 12.022], [7.401, 0.319, 12.1], [7.953, 10.42, 16.016], [7.6, 8.695, 7.729], [8.916, 0.431, 9.837], [2.43, 9.941, 7.354], [9.859, 5.29, 11.814], [0.677, 7.263, 17.406], [5.649, 1.044, 14.03], [1.456, 8.836, 14.365], [6.313, 8.986, 23.546], [8.094, 7.222, 19.501], [2.753, 2.641, 19.618], [2.815, 8.989, 23.548], [4.694, 8.191, 18.468], [1.3, 4.829, 17.731], [10.134, 8.977, 17.97], [6.161, 0.177, 19.882], [4.56, 6.584, 21.544], [9.342, 9.572, 16.159], [1.642, 2.097, 17.338], [4.558, 2.586, 23.12], [9.811, 6.547, 23.505], [1.061, 9.308, 21.735], [2.811, 3.734, 23.557], [7.738, 0.93, 17.269], [6.309, 1.293, 23.491], [4.062, 10.194, 15.834], [2.812, 10.423, 22.014], [1.054, 1.338, 21.535], [6.313, 10.424, 22.018], [4.557, 1.333, 21.534], [8.068, 9.004, 18.631], [9.813, 10.428, 22.021], [9.813, 8.991, 23.552], [9.733, 2.386, 18.906], [4.562, 9.306, 21.729], [8.062, 1.337, 21.538], [4.563, 7.84, 23.124], [1.047, 1.275, 19.261], [8.006, 0.833, 19.279], [1.059, 2.586, 23.125], [0.619, 5.681, 15.948], [6.306, 3.734, 23.547], [0.864, 6.178, 19.248], [8.48, 3.916, 18.789], [5.135, 8.497, 16.562], [8.064, 7.84, 23.125], [9.828, 5.074, 19.946], [6.31, 5.174, 22.024], [2.81, 5.175, 22.03], [6.558, 4.592, 12.554], [7.702, 3.881, 16.908], [1.062, 7.842, 23.13], [9.81, 1.295, 23.495], [0.122, 3.954, 12.396], [2.825, 0.083, 19.877], [6.68, 9.493, 15.81], [9.812, 5.177, 22.031], [8.065, 6.586, 21.542], [3.172, 3.722, 17.953], [9.835, 0.04, 19.884], [4.58, 2.219, 17.81], [8.062, 4.06, 21.738], [8.066, 9.309, 21.732], [2.756, 5.675, 19.862], [2.812, 6.547, 23.501], [7.072, 2.675, 19.293], [2.807, 1.292, 23.486], [1.061, 4.061, 21.743], [6.315, 6.544, 23.495], [4.616, 6.451, 19.348], [1.019, 10.265, 17.987], [4.557, 4.057, 21.732], [8.06, 2.588, 23.124], [9.809, 3.737, 23.557], [4.382, 1.213, 19.487], [4.027, 9.058, 13.338], [1.058, 6.588, 21.547], [1.72, 6.065, 14.369], [6.398, 2.498, 17.312], [2.269, 1.268, 14.278], [2.731, 7.649, 14.046], [0.283, 3.717, 15.323], [7.212, 2.753, 12.898], [10.282, 9.516, 14.53], [7.595, 5.6, 16.075], [4.524, 5.121, 17.952], [10.057, 7.711, 19.65], [3.072, 3.717, 15.807], [7.91, 2.301, 10.018], [3.729, 7.478, 15.584], [5.618, 0.743, 11.138], [3.937, 0.248, 14.087], [6.789, 5.05, 14.503], [6.387, 6.914, 16.566], [6.456, 5.85, 19.882], [1.702, 2.568, 15.567], [8.47, 5.99, 18.022]]}, "structure_after_r2SCAN": {"cell_angstrom": [10.5, 10.5, 29.0], "elements": "Si O O Si O O Si O O O O O O O O O O O Si Si O Si O O O O Si Si O O Si O O Si Si O Si O Si Si O O O O Si Si O O O O O O O Si Si O O O Si Si Si O O Si O O O Si O O O Si O O O O Hf O O O O Hf O O O O Hf O O O O O O Hf O Hf O O Hf O O O O Hf Hf Hf Hf Hf O Hf Hf Hf Hf O Hf Hf Hf O Hf O O O O Hf O Hf O O O O O O O O O O Hf O O Hf O Hf O O O Li O Ta O O Li Ta O O O Li O Li Ta O O O Ta O", "tags": "00100110100011011001000010011011101100100111100001101101110010010111010111121121111211222212122221221222112121112122112211122111221212221122211211111111111111111111", "positions_angstrom": [[9.808, 4.388, 6.238], [6.827, 3.411, 8.032], [10.126, 6.79, 12.236], [0.954, 9.727, 6.686], [6.502, 7.398, 5.69], [4.824, 6.693, 10.148], [2.985, 4.465, 9.337], [2.878, 5.903, 8.594], [8.581, 7.593, 10.034], [0.759, 0.532, 5.7], [5.803, 4.938, 6.242], [9.678, 7.114, 7.694], [4.757, 5.915, 12.745], [4.023, 0.802, 12.019], [9.866, 4.404, 7.853], [3.132, 8.434, 9.358], [9.915, 1.321, 12.148], [4.779, 7.23, 7.527], [6.358, 0.833, 6.674], [8.974, 0.195, 11.461], [8.28, 4.0, 5.844], [10.03, 7.358, 6.131], [0.396, 3.266, 5.746], [7.738, 0.859, 7.573], [6.056, 4.316, 10.641], [0.888, 8.255, 6.005], [6.811, 3.658, 6.436], [9.837, 7.865, 11.051], [2.845, 7.34, 11.728], [4.859, 0.7, 7.39], [0.075, 4.112, 9.23], [0.698, 8.006, 10.199], [8.408, 0.928, 14.514], [3.263, 0.778, 7.824], [5.795, 3.313, 9.387], [3.1, 4.803, 10.933], [3.914, 7.117, 8.87], [10.159, 9.804, 7.708], [7.201, 1.274, 13.505], [6.037, 6.415, 6.885], [4.265, 3.652, 8.851], [9.688, 6.232, 15.196], [6.144, 1.856, 9.89], [1.613, 3.707, 9.018], [3.944, 6.106, 11.379], [0.844, 1.93, 6.551], [7.196, 6.24, 8.044], [6.655, 10.052, 5.693], [10.175, 5.834, 5.564], [1.766, 2.055, 11.33], [10.407, 5.378, 10.204], [2.39, 1.992, 7.114], [1.999, 9.919, 11.245], [2.797, 0.831, 11.014], [7.415, 8.677, 6.087], [9.511, 9.243, 11.824], [9.939, 2.901, 10.149], [3.192, 0.918, 9.436], [9.21, 0.554, 8.22], [8.287, 7.394, 8.462], [0.265, 2.553, 11.555], [6.299, 2.237, 5.829], [8.869, 8.301, 5.443], [2.17, 8.44, 10.663], [10.222, 1.77, 7.75], [8.355, 5.01, 11.858], [7.492, 0.433, 12.07], [8.524, 10.494, 15.882], [7.6, 8.695, 7.729], [8.944, 0.444, 9.83], [2.43, 9.941, 7.354], [9.916, 5.249, 11.771], [1.268, 7.391, 17.185], [5.742, 0.883, 13.996], [2.533, 8.946, 14.278], [7.026, 9.042, 23.338], [8.836, 7.243, 19.275], [3.451, 2.736, 19.372], [3.528, 9.044, 23.34], [5.242, 8.187, 18.423], [1.98, 4.963, 17.504], [10.802, 9.106, 17.801], [6.837, 0.197, 19.681], [5.272, 6.639, 21.336], [10.014, 9.825, 15.969], [2.075, 2.26, 17.218], [5.271, 2.641, 22.912], [10.524, 6.603, 23.297], [1.774, 9.364, 21.527], [3.524, 3.79, 23.349], [8.316, 1.002, 17.135], [7.022, 1.348, 23.283], [4.479, 10.0, 15.813], [3.525, 10.479, 21.806], [1.766, 1.393, 21.327], [7.026, 10.479, 21.81], [5.27, 1.388, 21.326], [8.754, 9.025, 18.433], [10.526, 10.483, 21.813], [10.526, 9.046, 23.344], [10.224, 2.5, 18.815], [5.275, 9.362, 21.521], [8.775, 1.392, 21.33], [5.276, 7.895, 22.916], [1.75, 1.324, 19.088], [8.666, 0.932, 19.111], [1.772, 2.641, 22.917], [1.019, 5.79, 15.846], [7.019, 3.79, 23.339], [1.563, 6.249, 19.052], [8.965, 4.024, 18.744], [5.754, 8.522, 16.554], [8.777, 7.895, 22.917], [10.512, 5.166, 19.749], [7.022, 5.23, 21.816], [3.523, 5.23, 21.822], [6.624, 4.62, 12.602], [8.2, 3.974, 16.821], [1.775, 7.897, 22.922], [10.522, 1.351, 23.287], [0.232, 3.958, 12.372], [3.532, 0.201, 19.669], [7.306, 9.464, 15.782], [10.524, 5.233, 21.823], [8.778, 6.641, 21.334], [3.818, 3.722, 17.647], [10.54, 0.104, 19.641], [5.18, 2.189, 17.508], [8.775, 4.115, 21.53], [8.778, 9.364, 21.524], [3.464, 5.743, 19.657], [3.525, 6.602, 23.293], [7.552, 2.701, 19.148], [3.52, 1.348, 23.278], [1.774, 4.117, 21.535], [7.028, 6.6, 23.287], [5.348, 6.382, 19.137], [1.752, 10.338, 17.778], [5.27, 4.112, 21.524], [8.772, 2.644, 22.916], [10.522, 3.792, 23.349], [5.112, 1.317, 19.276], [4.771, 8.856, 13.211], [1.77, 6.644, 21.339], [2.195, 6.206, 14.346], [7.01, 2.523, 17.137], [2.407, 1.065, 14.338], [3.606, 7.42, 14.014], [0.74, 3.828, 15.191], [7.112, 2.807, 13.045], [11.498, 9.921, 14.715], [8.081, 5.666, 15.987], [5.203, 5.07, 17.722], [10.76, 7.797, 19.455], [3.614, 3.6, 15.506], [7.954, 2.3, 10.021], [4.575, 7.237, 15.535], [5.697, 0.707, 11.172], [4.077, -0.086, 14.062], [7.066, 5.336, 14.433], [7.058, 6.962, 16.838], [7.24, 5.728, 19.645], [2.1, 2.61, 15.425], [9.291, 5.998, 17.79]]}, "run_times": ["melt and quench of 2 cells with the learned potential PET-MAD, 64 runs (164 atoms): 1,994 to 6,087 s each on 4 vCPUs (AMD EPYC, Intel Xeon).", "r²SCAN relaxation, 128 runs (164 atoms): 133 to 857 s each on 16 vCPUs (AMD EPYC, Intel Xeon).", "HSE06 single point, 4 runs (164 atoms): 592 to 781 s each on 16 vCPUs (AMD EPYC, Intel Xeon)."]}